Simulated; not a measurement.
{"formula": "La2Pd4Au2Ge", "space_group": "I4/mmm", "property": "electric field gradients and quadrupole couplings", "method": {"name": "r²SCAN", "program": "our DFT code", "known_error": "These runs use's own PAW data, which differ from the ground state's."}, "notes": ["The gradients are for atoms at rest. Vzz is the tensor's principal value of largest size. A coupling is the size of eQVzz/h, for the isotope's tabulated quadrupole moment Q (Stone, IAEA, INDC(NDS)-0833, 2021).", "Spin–orbit coupling is left out, which can move the gradients at and beside Au. In our tests it moved some heavy elements' by next to nothing, and Bi's in Bi₂Se₃ by over half."], "caution": "Some of these results are doubtful; see the notes after them.", "structure": {"cell": {"a": 6.298, "c": 9.225}, "sites": [["La", "4d", 0, 0.5, 0.25], ["Pd", "8h", 0.2749, 0.2749, 0], ["Au", "4e", 0, 0, 0.2846], ["Ge", "2a", 0, 0, 0]], "relaxed_in": "r²SCAN", "starting_structure": "a calculated one from the Alexandria database"}, "values": {"sites": {"La": {"Vzz_1e21_V_per_m2": -1.74, "asymmetry": 0.0, "isotope": "139La", "quadrupole_coupling_size_MHz": 8.66, "highest_NQR_line_MHz": 1.86}, "Pd": {"Vzz_1e21_V_per_m2": -7.37, "asymmetry": 0.01, "isotope": "105Pd", "quadrupole_coupling_size_MHz": 118, "highest_NQR_line_MHz": 35.3}, "Au": {"Vzz_1e21_V_per_m2": -22.9, "asymmetry": 0.0, "Vzz_axis": "along c (towards a neighbouring Ge)", "isotope": "197Au", "quadrupole_coupling_size_MHz": 303, "highest_NQR_line_MHz": 151}, "Ge": {"Vzz_1e21_V_per_m2": 11.0, "asymmetry": 0.0, "isotope": "73Ge", "quadrupole_coupling_size_MHz": 52.0, "highest_NQR_line_MHz": 8.67}}}, "ground_state": {"method": "r²SCAN", "program": "our DFT code", "energy_above_hull_meV_per_atom": 108, "magnetic_order": "none"}, "notes_on_the_results": {"notes": ["By Löwdin's projections in our DFT code, Au's d orbitals hold 9.62 electrons, and dxy + dx²−y² − (dxz + dyz)/2 − dz² is +0.01, with z along the axis of Vzz. These counts move charge from anions to cations, so they compare only between sites with like neighbours, and to about 0.03 electron. A positive imbalance makes Vzz more positive, but uneven p orbitals, which aren't counted, often outweigh it.", "The gradient at Pd is what is left of large parts that cancel. In our repeats of gradients over 0.3 × 10²¹ V/m² that passed our other checks, our DFT code's and VASP's sizes differed by over a quarter at 3 of 36 sites of Pd.", "The gradient at Au is less sure than the known error says. Those of linear gold(I) were 11 to 38% too small, and those of square-planar gold(III) up to 1.9 mm/s off, most of all where the measured one is near zero.", "At La, Pd and Ge, a coarser mesh of k-points may change the gradient by up to a quarter, or by 0.04 × 10²¹ V/m² where it is small."]}, "run_times": {"this_property": ["Our DFT code, r²SCAN single point with electric field gradients (9 atoms, 13×13×13 k-mesh): 3.3 min on 4 vCPUs (Intel Xeon).", "Our DFT code, r²SCAN single point with electric field gradients on a coarser k-mesh as a check (9 atoms, 10×10×10 k-mesh): 83 s on 4 vCPUs (Intel Xeon).", "Our DFT code, r²SCAN single point (9 atoms, 8×8×8 k-mesh): 22 s on 4 vCPUs (AMD EPYC).", "Together these used 20 vCPU-minutes."]}}